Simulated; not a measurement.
{"formula": "Tl3TeCl7", "space_group": "Cm", "property": "one free layer's structure and bands, and the energy to peel it off the crystal", "method": {"name": "r²SCAN+rVV10", "program": "dft", "known_error": "In our tests its exfoliation energies lay within the wide scatter of measurements for three crystals and 35% under the one measurement for a fourth, the gaps of 11 monolayers were on average a fifth narrower than tunnelling spectra give on a substrate (which itself narrows them), and the ionisation energies of three dichalcogenides were within 0.15 eV of the usual values on a substrate, so that with the narrow gaps their affinities came out 0.4 to 0.6 eV too large, while wide-gap BN's ionisation energy was 1.5 eV too small."}, "notes": ["A layer's two faces differ, and the crystal's layers all point one way, so the free layer's energy includes that of the field across it, which the crystal lacks.", "Here k is in the reciprocal vectors of the layer's cell.", "The layer is polar, so its ionisation energies and affinities are for its lower face and then its upper one, by the heights in its structure.", "The layer's values leave out spin–orbit coupling, which can narrow a gap by up to about 1 eV, and move its edges, where they have Tl or Te states.", "The layer was relaxed with about 14 Å of vacuum between its images, keeping its symmetry, and wasn't tested for distortions or unstable vibrations. Its cell is converged to about 0.3% by its stress, with any steps made between relaxations in fixed cells.", "The space group and the ground state are the bulk crystal's, as are the sizes of the errors in the later notes, though their warnings about the method hold for the layer too.", "The remaining notes are on the crystal's structure and ground state.", "Without spin–orbit coupling, the gap in r²SCAN+rVV10 of a halide of Tl or Pb is typically about 10% too narrow.", "With spin–orbit coupling a gap in r²SCAN+rVV10 is usually too narrow, so it needn't be nearer the real one than the gap without."], "caution": "Some of these results are doubtful; see the notes after them.", "structure": {"free_layer": {"layer_group_in_its_standard_setting": "cm11", "cell": {"a": 7.179, "b": 7.179, "gamma": 98.66}, "columns": ["element", "x", "y", "height_Å"], "atoms": [["Tl", 0.0873, 0.4914, -2.408], ["Tl", 0.5086, 0.9127, -2.408], ["Tl", 0.0015, 0.9985, 0.527], ["Te", 0.5166, 0.4834, 0.865], ["Cl", 0.8672, 0.1328, -2.113], ["Cl", 0.3509, 0.2334, -1.079], ["Cl", 0.7666, 0.6491, -1.079], ["Cl", 0.282, 0.718, -0.008], ["Cl", 0.7284, 0.2716, 1.606], ["Cl", 0.2778, 0.3518, 2.408], ["Cl", 0.6482, 0.7222, 2.408]], "relaxed_in": "r²SCAN+rVV10"}, "bulk_crystal": {"cell": {"a": 11.014, "b": 9.215, "c": 8.386, "beta": 123.94}, "sites": [["Tl", "2a", 0, 0, 0], ["Tl", "4b", 0.0078, 0.2908, 0.5497], ["Te", "2a", 0.5037, 0, 0.0417], ["Cl", "2a", 0.326, 0, 0.1433], ["Cl", "2a", 0.6898, 0, 0.949], ["Cl", "2a", 0.9891, 0, 0.6416], ["Cl", "4b", 0.1475, 0.297, 0.2825], ["Cl", "4b", 0.3512, 0.1929, 0.7832]], "relaxed_in": "r²SCAN+rVV10", "starting_structure": "a calculated one from the Alexandria database"}}, "values": {"exfoliation_energy_meV_per_Å2": 17.9, "exfoliation_energy_meV_per_atom": 82, "exfoliation_energy_without_relaxing_the_layer_meV_per_Å2": 31.7, "exfoliation_energy_from_a_better_stacking_meV_per_Å2": 18.1, "layer_band_gap_eV": 3.06, "layer_gap_is_direct": null, "layer_least_direct_gap_eV": 3.09, "layer_least_direct_gap_at": "Γ", "layer_ionisation_energy_eV": [5.79, 7.26], "layer_electron_affinity_eV": [2.73, 4.2], "layer_step_in_vacuum_level_eV": 1.46, "layer_magnetic_order": "none", "layer_thickness_between_outermost_nuclei_Å": 4.82, "layer_strain_when_freed_percent": {"least": -1.1, "greatest": 1.5}, "layer_spacing_in_the_crystal_Å": 6.96, "shortest_contact_between_layers_Å": 3.35}, "ground_state": {"method": "r²SCAN+rVV10", "program": "dft", "energy_above_hull_meV_per_atom": 65, "magnetic_order": "none"}, "notes_on_the_results": {"notes": ["By an estimate from runs of rigid layers, the crystal would gain 0.2 meV/Å² by sliding its layers to another stacking.", "The layer's gap comes out indirect, with its valence top at a point near k = (0.12, 0.12) and its conduction bottom at Γ, but by under 0.1 eV, too little for the method to settle.", "The layer's gap in HSE06 isn't given, since that is set up only for a layer with a gap of its own whose two faces' vacuum levels differ by under 0.5 eV.", "In the DFT code's r²SCAN+rVV10, with no dipole correction, the layer's gap is 2.85 eV with spin–orbit coupling and 3.04 eV without. Without the dipole correction, the field of the layer's images can move both these results, so neither can be set against the 3.06 eV that it has with that correction.", "The gap with spin–orbit coupling isn't given as a value, since its run lacks a dipole correction.", "The shortest contact between the crystal's layers is Tl–Cl, which may be partly a chemical bond, unlike those in the van der Waals crystals of our tests.", "The remaining notes are on the crystal's structure and ground state.", "The crystal's relaxation moved far from the starting structure."]}, "run_times": {"this_property": ["r²SCAN+rVV10 single point, 5 runs (11 atoms): from 12 s (4×4×4 k-mesh) to 22 s (16 k-points, cell with vacuum) on 4 vCPUs, summing to 83 s.", "r²SCAN+rVV10 single point, 5 runs (11 atoms, 4×4×4 k-mesh): 4 to 26 s each on 16 vCPUs, summing to 51 s.", "r²SCAN+rVV10 relaxation in a fixed cell, 5 runs (11 atoms, 16 k-points, cell with vacuum): from 7 s (4 steps) to 42 s (6 steps) on 16 vCPUs, summing to 99 s.", "r²SCAN+rVV10 single point with band energies, 5 runs (11 atoms, 16 k-points, cell with vacuum): from 14 s (bands at 22 k-points) to 24 s (bands at 41 k-points) on 16 vCPUs (Intel Xeon), summing to 92 s.", "r²SCAN+rVV10+SOC single point with band energies, 2 runs (11 atoms, 9 k-points, cell with vacuum): 12 s (bands at 13 k-points) and 27 s (with a search for the band edges over many further k-points) on 16 vCPUs.", "Together these used 80 vCPU-minutes."]}}